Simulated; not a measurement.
{"formula": "Mg30MnVO32", "space_group": "P4/mmm", "property": "magnetic ground state among collinear orders", "method": {"name": "r²SCAN+U (U = 1.7 eV on Mn and 1 eV on V)", "program": "dft", "known_error": "On oxides and halides with a U in our tests, it told rightly whether a magnet has a net moment or is an antiferromagnet in 158 of 184, missed measured ordered moments by 0.3 μB on average, and gave an order to 10 of 11 that really have none. Its competing phases and elements may have used any of our builds. Put on one zero, their energies agreed within 0.13 meV per atom in nine of ten, but about one magnetic run in fifty ended in another state."}, "notes": ["The moments are spins alone, and a site's is that within a sphere whose radius is about 0.4 of its atom's shortest bond.", "A label such as O6 counts that element's sites, in the structure's order.", "In our tests on oxides, the gap in r²SCAN with a U missed measured ones by 0.5 eV on average, and was about as often too wide as too narrow."], "caution": "Some of these results are doubtful; see the notes after them.", "values": {"magnetic_order": "ferrimagnetic", "kind_of_order_is_decided_in_this_method": false, "net_moment_μB_per_formula_unit": 2.0, "magnetisation_T": 0.039, "site_moments_μB": {"Mn": 4.16, "V": -2.18, "O6": 0.04}, "list_of_orders": [{"order": "spins opposed in all of the Mn–V pairs at 4.22 Å and half of the Mn–Mn pairs at 8.44 Å", "energy_meV_per_magnetic_atom": -13.4}, {"order": "the ground state's order (spins opposed in all of the Mn–V pairs at 4.22 Å and none of the Mn–Mn pairs at 8.44 Å)", "energy_meV_per_magnetic_atom": -13.4}, {"order": "spins opposed in all of the Mn–V pairs at 4.22 Å and all of the Mn–Mn pairs at 8.44 Å", "energy_meV_per_magnetic_atom": -13.3}, {"order": "parallel spins", "energy_meV_per_magnetic_atom": 0}]}, "structure": {"cell": {"a": 8.437, "c": 8.438}, "sites": [["Mg", "1a", 0, 0, 0], ["Mg", "1b", 0, 0, 0.5], ["Mg", "2e", 0, 0.5, 0.5], ["Mg", "2f", 0, 0.5, 0], ["Mg", "4j", 0.249, 0.249, 0], ["Mg", "4k", 0.2495, 0.2495, 0.5], ["Mg", "8s", 0.2499, 0, 0.2501], ["Mg", "8t", 0.2485, 0.5, 0.2503], ["Mn", "1c", 0.5, 0.5, 0], ["V", "1d", 0.5, 0.5, 0.5], ["O", "2g", 0, 0, 0.2502], ["O", "2h", 0.5, 0.5, 0.2512], ["O", "4i", 0, 0.5, 0.2506], ["O", "4l", 0.2489, 0, 0], ["O", "4m", 0.2494, 0, 0.5], ["O", "4n", 0.2426, 0.5, 0], ["O", "4o", 0.2451, 0.5, 0.5], ["O", "8r", 0.2503, 0.2503, 0.25]], "relaxed_in": "r²SCAN+U (U = 1.7 eV on Mn and 1 eV on V)", "starting_structure": "a calculated one from the Materials Project"}, "ground_state": {"method": "r²SCAN+U", "program": "dft", "energy_above_hull_meV_per_atom": 10}, "notes_on_the_results": {"notes": ["By their coarse meshes of k-points, the list's energies can be several meV off.", "The lowest calculated mixture of competing phases rests on the fitted energy of Mn, with which that metal's compounds are usually off by 0.1 eV for each of its atoms, and seldom by over 0.3. Alloys and other metal-rich compounds of Mn are left out in r²SCAN+U, and one of them might lower the mixture.", "The magnetic order is undecided, since the lowest states are too close to rank with confidence. One of them has opposed spins and no net moment, and the values are for another. Spins are opposed in all of the Mn–V pairs at 4.22 Å. The pairs that O bridges at over 140° are Mn–O–V at 4.22 Å (180°), all opposed.", "This is the lowest state found from nine collinear starts. The list's distances and energies, per Mn or V atom, are from rougher runs with fewer k-points, on the structure relaxed from parallel spins. With the two compared states relaxed and with the full k-points, this state lies 13.8 meV per Mn or V atom below parallel spins. The list leaves out further states, from −7.1 up."]}}